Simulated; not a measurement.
{"formula": "C10H22O4", "space_group": "P2_1/c", "property": "refractive index and optical absorption", "method": {"name": "r²SCAN+rVV10 by independent particles, moved to HSE06's gap, without excitons, local fields, phonons or spin–orbit coupling", "program": "dft", "known_error": "In our tests on three crystals of molecules or rare-gas atoms the refractive index was 6 to 9% too high, partly because their relaxed cells are denser than the measured ones."}, "notes": ["The onsets rest on HSE06's gap, which is too narrow in such crystals, and leave out excitons, which lower a real edge and so take back much of that error, or reverse it. In our two tests, that gap lay 0.3 and 0.4 eV above the measured edge of absorption.", "Coordinates of k are in the reciprocal axes of the conventional cell.", "The remaining notes are on the crystal's structure and ground state.", "In a crystal of molecules, the gap in r²SCAN+rVV10 was typically 35 to 45% narrower than by G₀W₀ in our tests."], "structure": {"cell": {"a": 8.378, "b": 6.804, "c": 9.488, "beta": 101.62}, "sites": [["C", "4e", 0.0171, 0.1059, 0.4815], ["C", "4e", 0.1252, 0.7036, 0.1211], ["C", "4e", 0.2804, 0.721, 0.0632], ["C", "4e", 0.4197, 0.6844, 0.6697], ["C", "4e", 0.4177, 0.2054, 0.8771], ["H", "4e", 0.0188, 0.6261, 0.7379], ["H", "4e", 0.0673, 0.1496, 0.0985], ["H", "4e", 0.1209, 0.1074, 0.4266], ["H", "4e", 0.1512, 0.6157, 0.22], ["H", "4e", 0.2564, 0.6962, 0.462], ["H", "4e", 0.3172, 0.5729, 0.0377], ["H", "4e", 0.3182, 0.1392, 0.7997], ["H", "4e", 0.3916, 0.5296, 0.6834], ["H", "4e", 0.3875, 0.1393, 0.3857], ["H", "4e", 0.4279, 0.7474, 0.2757], ["H", "4e", 0.4208, 0.1382, 0.9823], ["O", "4e", 0.0598, 0.2087, 0.6142], ["O", "4e", 0.0734, 0.6053, 0.6569]], "relaxed_in": "r²SCAN+rVV10", "starting_structure": "a measured one from the Crystallography Open Database"}, "values": {"refractive_index_at_long_wavelengths": 1.57, "electronic_permittivity": 2.46, "refractive_index_at_589_nm": 1.58, "refractive_index_at_589_nm_by_polarisation": {"at 25° from a": 1.56, "along b": 1.59, "at 14° from c": 1.59}, "birefringence_at_long_wavelengths": 0.034, "birefringence_at_589_nm": 0.035, "abbe_number": 77, "onset_of_direct_absorption_at_1_per_μm_eV": 7.57, "onset_above_band_gap_eV": 0.13, "onset_of_direct_absorption_at_10_per_μm_eV": 8.9, "direct_absorption_at_589_nm_per_μm": 0, "efficiency_of_an_ideal_solar_cell_0.5_μm_thick_by_direct_absorption_percent": 0.0}, "ground_state": {"method": "r²SCAN+rVV10", "program": "dft", "energy_above_hull_meV_per_atom": 103, "magnetic_order": "none"}, "notes_on_the_results": {"notes": ["Every transition is moved up by 1.24 eV, which makes the least direct gap 7.57 eV, as in HSE06. The band gap in HSE06 is 7.44 eV, and without phonons nothing is absorbed between the two.", "The transition across r²SCAN+rVV10's least direct gap, at a point near k = (0, 0.3, 0), is forbidden or nearly so: its Kane energy 2|p|²/m is under 0.01 eV. The first transition at that point whose mean Kane energy is 1 eV or more lies 1.90 eV higher.", "The polarisations' onsets lie close together: their spread, from where one reaches 1 per μm to where all do, is 0.01 eV.", "Up to 15 eV, the mean ε₂, smoothed by 0.1 eV, has a peak of 3.7 at 14.2 eV.", "The remaining notes are on the crystal's structure and ground state.", "Its volume ends 6% smaller than in the measured structure from which it began. The calculation leaves out thermal and zero-point expansion."]}, "run_times": {"this_property": ["HSE06 single point with band energies (72 atoms, 12 k-points, bands at 8 k-points): 33 s on 16 vCPUs (Intel Xeon).", "r²SCAN+rVV10 single point with independent-particle optics (72 atoms, 36 k-points, 18-point k-mesh for the optics, 241 bands, k·p interpolation between the k-points): 30 s on 16 vCPUs (Intel Xeon).", "r²SCAN+rVV10 single point with independent-particle optics (72 atoms, 36 k-points, 1 k-point for the optics, 112 empty bands): 25 s on 16 vCPUs (Intel Xeon).", "Together these used 23 vCPU-minutes."]}}